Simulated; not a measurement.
{"film": "amorphous In–Ga–Zn oxide (In:Ga:Zn = 1:2:1)", "defect": "one added H", "method": "Plane-wave PAW DFT in VASP 6.6.1, with the potentials In_d, Ga_d_GW, Zn, O and H, at 450 eV, in a periodic amorphous cell of about 72 metal atoms, made self-consistent at the one k-point (¼, ¼, ¼). Each run begins with a rough one in PBEsol, which in a charged cell gives a BRMIX warning, as it starts from neutral atoms. Every run is a single point at a structure that r²SCAN relaxed in our DFT code, in a cell that a learned potential had quenched. A defect's structure is a minimum from a search about one site. It needn't be the lowest there, nor its charge the stable one. The cell has one defect for about 100 O, and a uniform background cancels any charge. Its O are matched to the perfect film's by the least movement, which also names any vacant site, and a distance from the defect is from the nearest of that site and its H. r²SCAN and LAK are meta-GGAs, and HSE06 is a screened hybrid. A quadrupole coupling, as NMR sees it, is C_Q = eQV_zz/h, where V_zz is the largest principal value in size of the electric field gradient at the nucleus, with the atoms at rest and no spin. η is that tensor's asymmetry, from 0 to 1, and near 1 the sign of C_Q means little. Q is 2.85783 for ²H, −25.58 for ¹⁷O, 772 for ¹¹⁵In, 107 for ⁷¹Ga and 122 for ⁶⁷Zn, in mb (Pyykkö, Mol. Phys. 116, 1328, 2018), the last good to 8%. The cores are frozen, so their polarisation is left out. The atoms described are any H, any hydroxyl's O, the nearest metal to any H on metal and, where electrons are trapped, the nearby metal or pair of metals whose spheres gain most s electrons in r²SCAN. Beside an H, those must also match the metals that hold the electrons in our DFT code. If that leaves no O or no metal, the most changed one is added, which is that within 4 Å whose 1s level the defect moves most, up or down. In, Ga and Zn count as bonded to O within 2.65, 2.35 and 2.5 Å, and to H within 2.45, 2.2 and 2.25, and H to O within 1.3.", "film's_making": "The film is modelled by 8 cubic, periodic and stoichiometric cells of 171 atoms, with no surface and no hydrogen of their own. A learned potential cooled each from a melt, at 10 K/ps from 1,900 to 700 K, at no pressure. r²SCAN relaxed the cells to zero pressure, though a cube keeps a shear stress of about 1 GPa, and aged them: it put a vacancy (neutral, and +2) or a proton at each O, or a hydride beside each metal atom, relaxed, undid that and relaxed again, and kept any form that was over 0.04 eV lower with no O–O or metal–metal bond. A wider search can still find lower ones. A sputtered or ALD film isn't made so, and its structure may differ.", "known_errors": "Against PySCF's r²SCAN with all electrons in 11 small molecules, the gradients at In, Ga and Zn were on average 10 to 12% too small with the usual potentials, and 2 to 4% with semicore ones, which free the next s and p shells. With either they were about 4% too small at O, and 3% too large at H. In four cells of amorphous InGaZnO₄, semicore potentials raised In's by 10%, Ga's by 9% and Zn's by 4%. No value here is corrected for that. In five defects' cells with the usual potentials, a cutoff of 600 eV or four k-points moved an element's in r²SCAN by under 1% on average. No larger cell was tried, and no second code has repeated a film.", "lab_check": "Against seven measured couplings of Zn, Ga and O in crystalline oxides and hydroxides, r²SCAN's median miss was 20%, which misses our bar of 15%, LAK's 20% and HSE06's 18%. r²SCAN's were 20 to 26% too small at three Ga, 43% at the one Zn, and up to 17% too large at three O. With semicore potentials, which we tried afterwards, its median miss was 18%. We found none at In or H, or in a film.", "series": "Quadrupole couplings: added H atoms in amorphous In–Ga–Zn oxide (In:Ga:Zn = 1:2:1)", "cell": {"name": "cell 5, site 163", "atoms_with_no_defect": "In18 Ga36 Zn18 O99", "side_Å": 13.03, "film's_density_g/cm³": 5.66}, "charge": "+1", "hydrogen_is": "a hydroxyl", "atoms_within_4_Å_of_the_defect_or_described_below,_by_their_numbers_in_this_cell,_xyz_in_Å": "H 171: 0.00 0.00 0.00; O 86: -0.08 0.63 -0.73; O 140: 0.37 -0.50 2.11; Ga 32: -0.80 -0.08 -2.37; Ga 28: 1.30 1.99 -0.83; Zn 59: 1.72 -1.83 1.49; In 15: 0.68 1.53 2.50; O 141: 0.49 -1.41 -2.67; O 162: 1.88 2.25 0.90; O 156: 2.87 -1.57 -0.11; O 110: -2.29 -1.17 -2.11; O 158: -1.38 2.16 2.38; O 169: 2.79 1.51 -1.77; O 87: 0.32 3.20 -1.80; O 113: -1.03 -3.53 -1.04; O 84: 0.82 1.08 -3.59; O 144: -1.93 1.27 -3.09; In 9: -3.20 1.20 2.00; O 163: 1.30 -3.67 0.79; Zn 70: 3.50 -0.64 -1.81", "about_this_form": ["A wider search in r²SCAN has since found a lower form at this site and charge.", "The perfect film here is a lower form of the cell, to which the search for this defect led.", "The film doesn't go back once this defect is undone, so its changes include a lasting rearrangement."], "nuclei": [{"nucleus": "²H of atom 171", "is": "a hydroxyl's H", "neighbours_(and_how_many_O_each_metal_has)": "nearest O at 0.970 and 2.20 Å; its O has Ga at 1.93 Å (5 O), Ga at 1.93 Å (4 O)", "C_Q_MHz": {"r²SCAN": 0.282, "LAK": 0.283, "HSE06": 0.283}, "η": {"r²SCAN": 0.09, "LAK": 0.09, "HSE06": 0.09}}, {"nucleus": "¹⁷O of atom 86", "is": "a hydroxyl's O", "neighbours_(and_how_many_O_each_metal_has)": "Ga at 1.93 Å (5 O), Ga at 1.93 Å (4 O); H at 0.970 Å", "from_the_defect_Å": 0.97, "in_the_perfect_film": "Ga at 1.86 Å (4 O), Ga at 1.88 Å (4 O), Zn at 2.08 Å (4 O)", "moved_from_there_Å": 0.48, "in_the_perfect_film_in_r²SCAN": {"C_Q_MHz": 5.58, "η": 0.34}, "C_Q_MHz": {"r²SCAN": 7.55, "LAK": 7.28, "HSE06": 7.69}, "η": {"r²SCAN": 0.79, "LAK": 0.88, "HSE06": 0.77}}, {"nucleus": "⁶⁷Zn of atom 59", "is": "the most changed metal within 4 Å", "neighbours": "O at 1.99, 1.99, 2.01 and 2.08 Å; nearest metal Ga at 2.80 Å", "from_the_defect_Å": 2.92, "in_the_perfect_film": "O at 1.93, 1.99, 2.01 and 2.08 Å; nearest metal In at 3.16 Å", "moved_from_there_Å": 1.28, "in_the_perfect_film_in_r²SCAN": {"C_Q_MHz": 21.1, "η": 0.87}, "C_Q_MHz": {"r²SCAN": -19.4, "LAK": -19.7, "HSE06": -20.1}, "η": {"r²SCAN": 0.95, "LAK": 0.96, "HSE06": 0.91}}], "other_atoms_within_4_Å": {"columns": "the atom (and its neighbours), its distance from the defect in Å, C_Q in MHz in the perfect film in r²SCAN, the same here in r²SCAN, LAK and HSE06, and η here in r²SCAN", "rows": ["O 140 (InGaZn) 2.20 5.18 4.53 4.26 4.70 0.29", "Ga 32 (5 O, was 4 O) 2.51 20.2 20.2 20.4 21.1 0.98", "Ga 28 (4 O) 2.52 7.5 21.0 21.2 21.8 0.47", "In 15 (6 O) 3.01 259 217 215 229 0.73", "O 141 (Ga3) 3.06 5.16 4.18 3.92 4.35 0.78", "O 162 (In2Ga2) 3.06 -2.56 -2.86 -2.64 -3.02 0.63", "O 156 (InGaZn2) 3.27 -1.99 1.35 1.30 1.34 0.18", "O 110 (Ga2Zn) 3.33 -4.99 -4.89 -4.58 -5.08 0.99", "O 158 (In2Ga) 3.50 5.52 5.67 5.26 5.92 0.25", "O 169 (InGa2Zn) 3.63 -3.14 -3.03 -2.86 -3.19 0.44", "O 87 (Ga2Zn) 3.68 5.20 5.15 4.66 5.38 0.39", "O 113 (Ga3) 3.82 4.99 5.67 5.23 5.93 0.59", "O 84 (Ga3Zn, was Ga2Zn) 3.84 5.29 5.51 5.30 5.63 0.27", "O 144 (InGaZn2) 3.86 4.38 -3.49 -3.35 -3.65 0.91", "In 9 (5 O) 3.96 -149 -148 -147 -156 0.99", "O 163 (InGaZn2, was InGaZn) 3.97 4.47 -2.64 -2.47 -2.84 0.72", "Zn 70 (5 O) 3.99 15.3 15.0 15.3 15.2 0.56"]}, "run_times": ["r²SCAN ground state, with core levels and field gradients, in VASP, 2 runs (171 to 172 atoms): 477 to 991 s each on 16 vCPUs (AMD EPYC).", "LAK ground state, with core levels and field gradients, in VASP (172 atoms): 613 s on 16 vCPUs (AMD EPYC).", "HSE06 ground state, with core levels and field gradients, in VASP (172 atoms): 2,741 s on 16 vCPUs (AMD EPYC)."]}